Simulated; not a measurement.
{"title": "CHF₃ breaking its C–F bond, on bare Mo(110)", "sort": "an etchant's dissociation", "process": "chemical etching, by neutral molecules or atoms in a vacuum, with no ions, light or solvent", "equation": "the surface + CHF₃(g) → CHF₂ (on 3 Mo) + F (on 3 Mo)", "notation": "A star marks an atom that is bound to the rest of the solid, a dot a dangling bond, and (g) one molecule or atom in the gas.", "surface": "bare Mo(110).", "molecules": ["CHF₃, trifluoromethane"], "series": [{"series": "A molecule breaks one of its bonds on a bare surface (the surface: bare Mo(110))", "what_changes": "the etchant", "here": "CHF₃"}, {"series": "A molecule breaks one of its bonds on a bare surface (the etchant: CHF₃)", "what_changes": "the surface and its site", "here": "bare Mo(110)"}], "method": {"slab": "The slab was cut from the bulk crystal, with 4 atomic layers. The lowest 2 are held at the bulk's places. For this record DFT relaxed all but the 32 held atoms of the slab's 64 (Mo₆₄), in a periodic cell of 10.89 by 10.89 Å at 109° (1.12 nm²) that is 25 Å high.", "dft": "Plane-wave PAW DFT, with a cutoff of 570 eV (around which the plane waves fade out), a 3×3 mesh of k-points centred on Γ, Gaussian smearing of 0.2 eV and a dipole correction. Each gas is one molecule in a box, at the same cutoff. Structures were converged on r²SCAN+rVV10's own forces, to 0.03 eV/Å unless a doubt says otherwise, by our optimiser, in which a learned potential only chooses the next point. Each energy is then a single point with a search for lower electronic states, magnetic ones included. The values in rev-vdW-DF2 and RPBE are such single points on r²SCAN+rVV10's structures, and not those methods' own minima or saddles. RPBE has no dispersion term, so can put a state that dispersion binds, as it does a large adsorbed molecule, far too high.", "search": "Paths were searched with the potential PET-MAD (PET-MAD-S 1.6, learned from r²SCAN without spin), with D3(BJ) added. From 3 choices of reacting atoms it relaxed 112 poses with the bonds half made, tried to climb from 22 of them to saddles, and drove the bonds from 10 other starts, and found 16 paths, repeats included. The choices were of these sorts: with only F drawn to Mo; with F drawn to Mo and C to Mo. One of the lowest paths was then tried in DFT. Each saddle has a negative curvature in DFT, and was followed down on both sides. A lower path, or another reaction altogether, may exist. Any barrier between the gas and the path's start wasn't searched for in DFT. Beside those counts, a second search from 39 new starts, with another learned potential, offered DFT no further path. The lowest product was sought from poses of the whole gas, and then by 394 relaxations in another learned potential, with the fragments set down at random sites or as in like cases' products. DFT relaxed 4 of the forms that those searches gave. The times that are listed leave out those searches' runs on the potentials.", "zero_point_terms": "They are harmonic, from the vibrations of 6 atoms at and around the reacting bonds, with all the others held.", "warnings": "The optimiser's points go through the program's interface for dynamics, which can warn of a trajectory's energy whenever the search jumps to an unrelated structure. A real change of electronic state at a given structure shows against its single point, and is then listed as a doubt."}, "known_errors": ["This sort of step hasn't been checked against measurements. Where 17 saddles from the same search were set against experiments, mostly for small molecules on silicon and metals, r²SCAN+rVV10's energy from the gas was off by 0.38 eV on average (70% of their mean size), and too low in 16. In a related check of 14 measured bonds of H, O, Cl and I atoms to metals, r²SCAN+rVV10 overbound by a mean 12% (28% in the four with a halogen), where RPBE erred by 5%.", "In a random 44 steps with a whole barrier, a harder search from another seed moved that by a mean 0.04 eV (3%), and lowered no highest saddle by over 0.05 eV, but in two it found only a barrier 0.3 or 0.5 eV (5 or 48%) higher. Of eight with a partial or stray path, it lowered one by 1.05 eV (75% of those barriers' mean). Of 11 with no barrier, it gave a saddle in one. ", "Energies are electronic ones, extrapolated to no smearing, with no zero-point, thermal or entropy terms and no spin–orbit coupling. They hold for this slab and coverage, and the slab's size wasn't varied for this case."], "reacting_bonds": {"mechanism_searched": "One C–F bond parts. The halves were drawn towards open atoms of the surface, but are free to end anywhere, or to part further.", "site_and_mechanism": "with only F drawn to Mo", "bonds_to_break": ["F67–C65"], "pairs_that_the_search_drew_together": ["Mo49–F67"]}, "outcome": "One saddle was found on the path.", "values": [{"quantity": "barrier", "definition": "The energy of the saddle less that of intermediate 1.", "eV": {"r²SCAN+rVV10": 0.96, "rev-vdW-DF2": 0.86, "RPBE": 1.03}, "agreement": "The slab's 2 methods with dispersion span 0.10 eV, or 10% of r²SCAN+rVV10's value.", "zero_point_term_to_add_eV": {"r²SCAN+rVV10": -0.1}}, {"quantity": "saddle's energy from the gas", "definition": "The energy of the saddle less that of the reactants apart. It's negative where the saddle lies below the gas's level.", "eV": {"r²SCAN+rVV10": 0.7, "rev-vdW-DF2": 0.72, "RPBE": 1.26}, "agreement": "The slab's 2 methods with dispersion agree on the sign, and span 0.02 eV, or 3% of r²SCAN+rVV10's value. RPBE, without dispersion, has the same sign as r²SCAN+rVV10.", "zero_point_term_to_add_eV": {"r²SCAN+rVV10": -0.09}}, {"quantity": "reverse barrier", "definition": "The energy of the saddle less that of the path's end.", "eV": {"r²SCAN+rVV10": 2.78, "rev-vdW-DF2": 2.49, "RPBE": 2.09}, "agreement": "The slab's 2 methods with dispersion span 0.29 eV, or 10% of r²SCAN+rVV10's value.", "zero_point_term_to_add_eV": {"r²SCAN+rVV10": 0.01}}, {"quantity": "largest rise", "definition": "Each method's own largest rise from one state to a later one, between the reactants and the products, among the states that it calculated. In r²SCAN+rVV10 it's from intermediate 1 to the saddle.", "eV": {"r²SCAN+rVV10": 0.96, "rev-vdW-DF2": 0.86, "RPBE": 1.26}, "agreement": "The slab's 2 methods with dispersion span 0.10 eV, or 10% of r²SCAN+rVV10's value.", "zero_point_term_to_add_eV": {"r²SCAN+rVV10": -0.1}}, {"quantity": "adsorption energy", "definition": "The energy of intermediate 1 less that of the reactants apart. It's negative where the gas binds, before it reacts. Only places near the reacting sites were searched.", "eV": {"r²SCAN+rVV10": -0.26, "rev-vdW-DF2": -0.15, "RPBE": 0.23}, "agreement": "The slab's 2 methods with dispersion agree on the sign, and span 0.11 eV, or 42% of r²SCAN+rVV10's value. RPBE, without dispersion, has the opposite sign to r²SCAN+rVV10.", "zero_point_term_to_add_eV": {"r²SCAN+rVV10": 0.01}}, {"quantity": "reaction energy", "definition": "The energy of the path's end less that of the reactants apart. It's negative where the step releases energy. The product is the minimum in which this path ends, and may not be the lowest.", "eV": {"r²SCAN+rVV10": -2.07, "rev-vdW-DF2": -1.77, "RPBE": -0.84}, "agreement": "The slab's 2 methods with dispersion agree on the sign, and span 0.30 eV, or 14% of r²SCAN+rVV10's value. RPBE, without dispersion, has the same sign as r²SCAN+rVV10.", "zero_point_term_to_add_eV": {"r²SCAN+rVV10": -0.1}}], "rate_constants": {"about": "log₁₀ of rates in s⁻¹ over one saddle at one site, by harmonic transition-state theory. Each takes its method's energies, and r²SCAN+rVV10's quantum vibrations of the atoms that the zero-point terms cover, with those under 50 cm⁻¹ raised to that. The spread is that of the methods with dispersion. It isn't the whole error, since tunnelling, other paths, anharmonic motion and the other atoms' entropy are left out. None is given where a barrier is too low for the theory, or from a molecule that the method binds by under 3kT. They haven't been checked against measurements, and aren't rates of growth or etching.", "tables": [{"of": "From the gas over the saddle. It's for a free site and an ideal gas at 1 Torr, and holds while adsorbed molecules mostly desorb again. None is given where they would mostly fill the site.", "rates": [{"celsius": 25, "log10_per_second": {"r²SCAN+rVV10": -8.7, "rev-vdW-DF2": -8.9, "RPBE": -18.1}, "spread_in_decades": 0.2}, {"celsius": 250, "log10_per_second": {"r²SCAN+rVV10": -3.6, "rev-vdW-DF2": -3.7, "RPBE": -8.9}, "spread_in_decades": 0.1}, {"celsius": 600, "log10_per_second": {"r²SCAN+rVV10": -0.6, "rev-vdW-DF2": -0.7, "RPBE": -3.8}, "spread_in_decades": 0.1}]}, {"of": "From intermediate 1 over the saddle. The molecule can desorb instead, so this doesn't rank gases by how readily they react.", "rates": [{"celsius": 25, "log10_per_second": {"r²SCAN+rVV10": -2.1, "rev-vdW-DF2": -0.5, "RPBE": null}, "spread_in_decades": 1.6}, {"celsius": 250, "log10_per_second": {"r²SCAN+rVV10": 4.4, "rev-vdW-DF2": 5.3, "RPBE": null}, "spread_in_decades": 0.9}, {"celsius": 600, "log10_per_second": {"r²SCAN+rVV10": 7.9, "rev-vdW-DF2": null, "RPBE": null}}]}, {"of": "Backwards from the path's end over the saddle.", "rates": [{"celsius": 25, "log10_per_second": {"r²SCAN+rVV10": -33.1, "rev-vdW-DF2": -28.2, "RPBE": -21.6}, "spread_in_decades": 4.9}, {"celsius": 250, "log10_per_second": {"r²SCAN+rVV10": -12.6, "rev-vdW-DF2": -9.8, "RPBE": -6.0}, "spread_in_decades": 2.8}, {"celsius": 600, "log10_per_second": {"r²SCAN+rVV10": -1.7, "rev-vdW-DF2": 0.0, "RPBE": 2.3}, "spread_in_decades": 1.7}]}]}, "notes": ["Where two minima follow each other on the path, the saddle between them wasn't located. They can differ in conformation or in bonding.", "A separate search over sites and conformers found no product of this equation alone that lies more than 0.05 eV below this path's."], "states": {"about": "All of these are r²SCAN+rVV10's, unless a key names another method. An atom's number is its place in the cell, and a bonded neighbour is any atom within about 1.3 times the sum of the covalent radii, which at a saddle can be a mere contact. Energies count from the surface before the step, with any arriving gas far away. An imaginary wavenumber is from DFT's curvature along a direction that the optimiser's model gave, so its size is a lower limit. Stiff vibrations are the harmonic ones above 1300 cm⁻¹, of the atoms around the reacting bonds alone. Atoms' moments are Hirshfeld's. Where a molecule has no bound empty level, its LUMO is a state of its box. A d band's centre is taken from 10 eV below the Fermi level to 5 eV above. The dipole is the whole cell's, and is positive where its positive end is on top.", "in_order": [{"state": "the surface before the step", "is": "a minimum", "bonded_neighbours_Å": {"Mo49": "10 Mo at 2.65 to 3.15"}, "bader_charges_e": {"Mo49": -0.07}, "work_function_eV": 4.74, "d_band_centres_from_the_fermi_level_eV": {"Mo49": -0.34}, "dipole_e_Å": 0.08}, {"state": "the arriving gas", "is": "a molecule of CHF₃", "lengths_Å": {"F67–C65": 1.34}, "stiff_vibrations_per_cm": [1378, 1383, 3103], "bonded_neighbours_Å": {"C65": "H66 1.09, F68 1.34, F67 1.34, F69 1.34", "F67": "C65 1.34"}, "bader_charges_e": {"C65": 1.93, "F67": -0.67}, "homo_lumo_gap_eV": {"r²SCAN+rVV10": 9.86}}, {"state": "the path's start", "is": "a minimum", "energy_eV": -0.25, "lengths_Å": {"F67–C65": 1.33, "Mo49–F67": 4.58}}, {"state": "intermediate 1", "is": "a minimum", "energy_eV": -0.26, "lengths_Å": {"F67–C65": 1.37, "Mo49–F67": 2.65}, "stiff_vibrations_per_cm": [1355, 1374, 3080], "bonded_neighbours_Å": {"Mo49": "10 Mo at 2.68 to 3.15", "C65": "H66 1.09, F68 1.33, F69 1.33, F67 1.37", "F67": "C65 1.37"}, "bader_charges_e": {"Mo49": 0.05, "C65": 1.89, "F67": -0.7, "sum over the atoms from the gas": -0.07}, "work_function_eV": 4.62, "dipole_e_Å": 0.15}, {"state": "the saddle", "is": "a saddle", "energy_eV": 0.7, "lengths_Å": {"F67–C65": 1.93, "Mo49–F67": 2.24}, "imaginary_wavenumber_per_cm": 484, "stiff_vibrations_per_cm": [1396, 3118], "bonded_neighbours_Å": {"Mo49": "F67 2.24, 10 Mo at 2.66 to 3.18", "C65": "H66 1.09, F68 1.29, F69 1.29", "F67": "Mo49 2.24, Mo53 2.27"}, "bader_charges_e": {"Mo49": 0.14, "C65": 1.54, "F67": -0.7, "sum over the atoms from the gas": -0.32}, "moments_muB": {"cell": 0.32, "Mo49": 0.01, "C65": 0.25, "F67": 0.01}, "work_function_eV": 4.19, "dipole_e_Å": 0.41, "other_bonds_since_the_reactants": "Mo53–F67 formed"}, {"state": "the path's end", "is": "a minimum", "energy_eV": -2.07, "lengths_Å": {"F67–C65": 2.86, "Mo49–F67": 2.24}, "stiff_vibrations_per_cm": [1445, 2438], "bonded_neighbours_Å": {"Mo49": "F67 2.24, 10 Mo at 2.65 to 3.24", "C65": "H66 1.15, F69 1.36, F68 1.49, Mo54 2.20, Mo55 2.42", "F67": "Mo53 2.12, Mo49 2.24, Mo54 2.31"}, "bader_charges_e": {"Mo49": 0.15, "C65": 0.66, "F67": -0.74, "sum over the atoms from the gas": -1.4}, "work_function_eV": 4.82, "dipole_e_Å": 0.02, "other_bonds_since_the_reactants": "Mo50–F68, Mo53–F67, Mo54–C65, Mo54–F67, Mo55–C65 and Mo55–H66 formed"}]}, "structures": {"about": "Positions in Å of the reacting groups and the atoms that hold them, with the vacuum along +z. The minima and saddles are r²SCAN+rVV10's. The slab is periodic in its plane, so two bonded atoms may be printed a cell apart.", "the path's start": "Mo49 3.64 5.14 12.57; Mo50 2.73 7.71 12.58; Mo53 6.35 5.13 12.59; Mo54 5.44 7.70 12.59; Mo55 4.54 10.27 12.59; C65 1.79 5.51 16.12; H66 2.63 5.91 15.54; F67 2.15 4.46 16.84; F68 0.81 5.08 15.25; F69 1.24 6.42 16.90", "the saddle": "Mo49 3.60 5.18 12.63; Mo50 2.73 7.70 12.58; Mo53 6.37 5.10 12.64; Mo54 5.46 7.74 12.54; Mo55 4.53 10.28 12.59; C65 4.85 6.00 15.99; H66 4.53 6.93 15.54; F67 4.95 4.91 14.40; F68 4.00 5.32 16.69; F69 6.07 5.90 16.42", "the path's end": "Mo49 3.59 5.15 12.61; Mo50 2.62 7.76 12.63; Mo53 6.42 5.08 12.61; Mo54 5.48 7.78 12.71; Mo55 4.52 10.24 12.62; C65 4.60 8.71 14.49; H66 4.23 9.79 14.62; F67 5.11 5.94 14.05; F68 3.34 7.99 14.81; F69 5.35 8.48 15.60"}, "run_times": ["search for the step's paths with the learned potential PET-MAD and D3(BJ) (69 atoms): 2,610 s on 16 vCPUs (AMD EPYC).", "starts for a second search with the learned potential PET-MAD and D3(BJ) (69 atoms): 139 s on 8 vCPUs (Intel Xeon).", "searches for saddles and their ends with a learned potential, and not DFT (69 atoms): 42 s on one shared H100.", "r²SCAN+rVV10 relaxation, with the learned potential PET-MAD choosing the steps, 8 runs (64 to 69 atoms): 146 to 1,338 s each on 16 vCPUs (AMD EPYC, AMD EPYC 9755, Intel Xeon, Intel Xeon 6975P-C).", "r²SCAN+rVV10 single point, with a search for lower electronic states, 11 runs (64 to 69 atoms): 580 to 1,640 s each on 16 vCPUs (AMD EPYC, AMD EPYC 9755, Intel Xeon, Intel Xeon 6975P-C, Intel Xeon Platinum 8488C).", "r²SCAN+rVV10 relaxation of a molecule in the DFT code, with the learned potential PET-MAD choosing the steps (5 atoms): 20 s on 8 vCPUs (AMD EPYC).", "r²SCAN+rVV10 single point of a molecule in the DFT code, with a search for lower electronic states (5 atoms): 22 s on 8 vCPUs (AMD EPYC).", "r²SCAN+rVV10 search for saddles and their ends in the DFT code, with the learned potential PET-MAD choosing the steps (69 atoms): 6,515 s on 16 vCPUs (AMD EPYC).", "r²SCAN+rVV10 search for saddles and their ends in the DFT code, with the learned potential PET-MAD choosing the steps (69 atoms): 55,887 s on 32 vCPUs (Intel Xeon).", "r²SCAN+rVV10 single point, with a search for lower electronic states, 4 runs (69 atoms): 367 to 462 s each on 32 vCPUs (AMD EPYC, Intel Xeon).", "rev-vdW-DF2 single point of a molecule in the DFT code, with a search for lower electronic states (5 atoms): 11 s on 8 vCPUs (AMD EPYC).", "RPBE single point of a molecule in the DFT code, with a search for lower electronic states (5 atoms): 7 s on 8 vCPUs (AMD EPYC).", "rev-vdW-DF2 single point, with a search for lower electronic states (64 atoms): 406 s on 16 vCPUs (AMD EPYC).", "RPBE single point, with a search for lower electronic states (64 atoms): 626 s on 16 vCPUs (Intel Xeon).", "rev-vdW-DF2 single points on 3 structures in the DFT code, with a search for lower electronic states (69 atoms): 1,339 s on 32 vCPUs (Intel Xeon).", "RPBE single points on 3 structures in the DFT code, with a search for lower electronic states (69 atoms): 1,098 s on 32 vCPUs (Intel Xeon).", "r²SCAN+rVV10 force constants by finite differences in the DFT code, 3 runs (64 to 69 atoms): 258 to 2,466 s each on 16 vCPUs (AMD EPYC, Intel Xeon).", "r²SCAN+rVV10 force constants by finite differences in the DFT code (5 atoms): 59 s on 8 vCPUs (AMD EPYC).", "r²SCAN+rVV10 force constants by finite differences in the DFT code (69 atoms): 3,481 s on 32 vCPUs (Intel Xeon)."]}